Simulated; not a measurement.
{"property": "capture of carriers at a defect's level", "host": "α-quartz SiO₂", "formula": "SiO2", "space_group": "P3_221", "defect": "Sn on a site of Si next to an interstitial Li", "symbol": "Sn_Si–Li_i", "level": "(0/-1)", "method": "Every value is calculated by DFT, and not measured, in our plane-wave PAW DFT code. Each is under its method's name: the screened hybrid HSE06; DD-r²SCAN, which is r²SCAN with a share of 1/ε∞ = 0.417 of unscreened exact exchange; the middle-range hybrid HISS; or plain r²SCAN, whose gap is too narrow. The cell has 144 sites, on r²SCAN's lattice, with one mean-value k-point and smooth cutoffs centred on 510 eV (HSE06 and HISS) and 540 eV (DD-r²SCAN and r²SCAN). Each charge's start came from a search of many sites, shapes and spins in r²SCAN and HSE06, on an earlier build. HSE06 relaxed those starts. To find two states that a downhill path joins, one charge's structure is then given the other charge and relaxed. Each method relaxed both states at those spins, and followed each along the line through the minima, with closed shells kept unpolarised. Lower electronic states were searched for at both minima's structures, and not at the other points. The points take a looser SCF tolerance than the default, which moved a test's energy by under 0.2 meV. Where the carrier leaves its orbital on the defect, the difference of the two curves is extended as a straight line. Levels have Kumagai and Oba's correction (Phys. Rev. B 89, 195205), and count from that method's own band edges. The ions beyond the cell are added, as a second vibration that a point charge displaces, to the relaxation energies, Huang–Rhys factors, light, barriers and cross-sections. Cross-sections follow Alkauskas, Yan and Van de Walle (Phys. Rev. B 90, 075202), on each method's anharmonic curves. All take HSE06's electron–phonon coupling with the bands within 26 meV of the edge, uncorrected for the cell's charge, and a point charge's Sommerfeld factor at HSE06's harmonic mean mass. That analysis is by our own code. There is no spin–orbit coupling, dispersion term, vibrational entropy or narrowing of the gap by vibrations.", "lab_check": {"result": "This kind missed most of the marks that were set before it was compared with measurements. Only its levels passed. The figures are HSE06's, mostly for Si, Ge and GaN, and no gate oxide or silicon nitride was checked.", "levels": "Passed in HSE06 and DD-r²SCAN, and missed in the other two. 55 of 57 were found, and missed by 0.13 eV on average (10% of the gap), and by up to 0.67. DD-r²SCAN's missed by 0.13, HISS's by 0.18 and r²SCAN's by 0.28. Differences within a host missed by 0.14 eV, which is 90% of their mean size, though those over 0.2 eV had the right sign in 93% of pairs. The only three in oxides (Ga₂O₃ and ZnO) were all about 0.4 eV too shallow (34 to 71% of their depth). HSE06's gaps of GaN and AlN are 8% too narrow, and the other hybrids' 5 to 16% too wide. Oxides' gaps may be further off.", "relaxation_energies": "Missed. 20 were too large by 0.17 eV on average (53% of the measured mean), as an offset and not a factor, and the other hybrids' were larger still. In GaN about 0.07 eV of that comes from how the measured ones are defined. Changes within a host were good to 28%, and those over 0.1 eV had the right sign in 96% of pairs. Ten phonon energies were 37% too low, largely as they leave out the ions beyond the cell.", "light": "Missed. All 16 energies were too low, by 0.45 eV on average (17%; DD-r²SCAN's missed by 12% and HISS's by 11%) and by up to 1.3 in ZnO, though changes over 0.2 eV within a host all had the right sign. Ten widths in GaN were within 11% on average, but their order was unreliable.", "cross_sections": "Missed badly. 30 of 44 got a value. The 16 that release under three times their relaxation energy were off by a median factor of 10, and by up to 10⁵. The other 14 were off by a median factor of about 6,000, and by up to 10¹⁰ or more, nearly all too low, as were all 7 at attractive centres.", "barriers": "Missed. The cross-sections' own had a value for only 11, which missed by 0.02 eV on average, or as much as their size. Of the 16 classical barriers on the curves, 8 were under 0.1 eV, and the rest were 0.12 to 2.3 eV. So a high barrier or a small cross-section here doesn't show that the real capture is slow."}, "known_error": "A random sample, of 69 levels of 25 defects, was repeated in HSE06 in a cell about twice as large, at one k-point. In gaps over 2 eV the levels moved by 0.3% of the gap on average, the relaxation energies by 1.5% of their mean and the barriers by 5% of theirs. In narrower gaps those were 1.3%, 7% and 27%, the last mostly in a few cases. Cross-sections typically moved under twofold, but at worst by over 10⁵ (in Ge). By the later, fuller set of those repeats, about one in nine distances between the minima, and one in seven Huang–Rhys factors, moved by 10% or more. Searching 26 crossings in all coordinates changed their barriers by about 20% of their mean, and lowered 5 by over 0.1 eV. In a small cell, VASP's HSE06 repeated 172 sums of the two relaxation energies to 0.3% of their mean in the wider gaps, and to 0.5% in the narrower. In one more it ended in another electronic state, and was 55% higher. A barrier that rests on an extended curve is rough. Searching 61 defects again, with three times the random moves, found a lower state at 7 of their 183 stable charges (4%).", "definitions": "Q is the mass-weighted distance along the straight line from the higher charge's minimum (x = 0) to the lower's (x = 1). A charge's relaxation energy is its energy at the other's structure above its own minimum. Its phonon energy is from the cell's curvature along Q about that minimum, and its Huang–Rhys factor counts the phonons in its relaxation. A barrier on the curves is the least classical energy at which the two states meet, with the carrier at its band's edge. Tunnelling or a crossing off the line can make a real activation energy far lower, and a repulsive centre's field adds to it. Marcus's is (released − λ)²/4λ, for the mean relaxation energy λ, where the two are within twofold. A capture is inverted if it releases more than the final charge's relaxation energy. Light's energies are vertical ones, between the level and that band's edge. They're given where they lie in the gap and both charges keep the carrier on the defect, and don't show that it glows. A width is at half height, for a Gaussian. It takes one vibration along the line for all those in the cell, and so is narrower than they would give wherever soft and stiff ones both take part. A cross-section is for direct capture by many phonons alone, into one final structure, and is the coefficient over √(3kT/m), with the density-of-states mass. It leaves out capture through excited or hydrogen-like states, other vibrations, Auger capture and light, so a real one can be far larger. The carrier is taken to be in its band, though many oxides trap holes by themselves. A host's atom between the sites, with an empty site beside it, has sometimes just swung aside by about 1 Å, with its bonds whole. A small v is a vacancy.", "notes_with_values_in_HSE06_unless_they_name_another_method": ["Some of these results are doubtful; see the notes after them."], "band_gap_eV": {"HSE06": 7.82, "DD-r²SCAN": 10.58, "HISS": 8.97, "r²SCAN": 6.61}, "level_above_valence_band_eV": {"HSE06": 4.82, "DD-r²SCAN": 6.74, "HISS": 5.65, "r²SCAN": 4.03}, "distance_between_the_minima_u½Å": {"HSE06": 6.02, "DD-r²SCAN": 6.1, "HISS": 6.11, "r²SCAN": 5.9}, "longest_move_of_an_atom_Å": {"HSE06": 0.79, "DD-r²SCAN": 0.78, "HISS": 0.79, "r²SCAN": 0.77}, "part_of_each_relaxation_energy_from_ions_beyond_the_cell_eV": 0.33, "states": [{"charge": 0, "net_spin_μB": 1, "structure_in_HSE06": "One Sn lies 0.67 Å from a 4-fold site of Si, with 4 O at 1.99 to 2.05 Å. One Li lies between the sites, with 5 O at 1.91 to 2.39 Å and 1 Si at 2.59 Å. Those two atoms are 2.66 Å apart.", "relaxation_energy_eV": {"HSE06": 2.19, "DD-r²SCAN": 2.44, "HISS": 2.38, "r²SCAN": 2.13}, "phonon_energy_meV": {"HSE06": 29, "DD-r²SCAN": 31, "HISS": 30, "r²SCAN": 28}, "Huang_Rhys_factor": {"HSE06": 68.0, "DD-r²SCAN": 71.0, "HISS": 71.0, "r²SCAN": 66.0}}, {"charge": -1, "net_spin_μB": 0, "structure_in_HSE06": "One O lies between the sites, with 2 Si at 1.62 to 1.87 Å and 1 Li at 2.05 Å. One Sn lies 0.86 Å from a 4-fold site of Si, with 4 O at 2.02 to 2.59 Å. One Li lies between the sites, with 5 O at 1.90 to 2.43 Å. A 2-fold site of O is empty, 1.50 Å from the O, 1.22 Å from the Sn and 2.44 Å from the Li. Of the host's other atoms, these have drawn together: Si–Si from 3.06 to 2.51 Å.", "relaxation_energy_eV": {"HSE06": 1.64, "DD-r²SCAN": 1.64, "HISS": 1.68, "r²SCAN": 1.47}, "phonon_energy_meV": {"HSE06": 35, "DD-r²SCAN": 35, "HISS": 35, "r²SCAN": 32}, "Huang_Rhys_factor": {"HSE06": 40.0, "DD-r²SCAN": 40.0, "HISS": 41.0, "r²SCAN": 38.0}}], "electron_capture": {"reaction": "Sn_Si–Li_i(0) + e⁻ → Sn_Si–Li_i(-1)", "centre": "neutral", "energy_released_eV": {"HSE06": 3.0, "DD-r²SCAN": 3.84, "HISS": 3.33, "r²SCAN": 2.58}, "Marcus's_barrier_eV": {"HSE06": 0.15, "DD-r²SCAN": 0.4, "HISS": 0.21, "r²SCAN": 0.08}, "emitted_light_eV": {"HSE06": 1.36, "DD-r²SCAN": 2.21, "HISS": 1.65, "r²SCAN": 1.11}, "its_width_at_0_K_eV": {"HSE06": 0.57, "DD-r²SCAN": 0.58, "HISS": 0.58, "r²SCAN": 0.56}, "absorbed_light_that_frees_the_carrier_eV": {"HSE06": 5.19, "DD-r²SCAN": 6.29, "HISS": 5.7, "r²SCAN": 4.71}, "doubts_on_the_cross_section": "With the coupling at Sn_Si–Li_i(0) instead, HSE06 gives 6.2e-19 cm².", "direct_multiphonon_cross_section_at_300_K_cm²": {"HSE06": 1.1e-17, "DD-r²SCAN": 2.1e-22, "HISS": 4.8e-19, "r²SCAN": 1.3e-16}, "its_range_among_the_hybrids_in_decades": 4.7, "in_HSE06": {"coupling_eV_per_u½Å": 0.044, "coupling_taken_at": "Sn_Si–Li_i(-1)", "Sommerfeld_factor_at_300_K": 1.0, "coefficient_at_300_K_cm³_per_s": 1.8e-10, "cross_section_cm²": {"150 K": 7e-18, "450 K": 2.1e-17}, "its_activation_energy_near_300_K_eV": 0.03}}, "hole_capture": {"reaction": "Sn_Si–Li_i(-1) + h⁺ → Sn_Si–Li_i(0)", "centre": "attractive", "energy_released_eV": {"HSE06": 4.82, "DD-r²SCAN": 6.74, "HISS": 5.65, "r²SCAN": 4.03}, "barrier_on_the_curves_eV": {"HSE06": "over 2.5", "DD-r²SCAN": "over 2.5", "HISS": "over 2.5"}, "Marcus's_barrier_eV": {"HSE06": 1.1, "DD-r²SCAN": "over 2.5", "HISS": 1.61, "r²SCAN": 0.69}, "emitted_light_eV": {"HSE06": 2.63, "DD-r²SCAN": 4.29, "HISS": 3.27, "r²SCAN": 1.9}, "its_width_at_0_K_eV": {"HSE06": 0.55, "DD-r²SCAN": 0.56, "HISS": 0.56, "r²SCAN": 0.55}, "absorbed_light_that_frees_the_carrier_eV": {"HSE06": 6.47, "DD-r²SCAN": 8.37, "HISS": 7.33, "r²SCAN": 5.5}, "doubts_on_the_cross_section": "An attractive centre often captures much faster through its hydrogen-like states.", "direct_multiphonon_cross_section_at_300_K_cm²": {"HSE06": 1.5e-24, "DD-r²SCAN": "under 1e-24", "HISS": "under 1e-24", "r²SCAN": 1.3e-19}, "in_HSE06": {"coupling_eV_per_u½Å": 0.019, "coupling_taken_at": "Sn_Si–Li_i(0)", "Sommerfeld_factor_at_300_K": 63.0, "coefficient_at_300_K_cm³_per_s": 8.6e-18, "cross_section_cm²": {"150 K": 1.4e-24, "450 K": 3.2e-24}, "its_activation_energy_near_300_K_eV": 0.03}}, "agreement_between_methods": {"the_level_lies": {"in the gap's upper half": "HSE06, DD-r²SCAN, HISS and r²SCAN"}, "the_lower_barrier_on_the_curves_is": {"the electron's": "HSE06, DD-r²SCAN, HISS and r²SCAN"}, "the_electron's_capture_is": {"inverted": "HSE06, DD-r²SCAN, HISS and r²SCAN"}, "the_hole's_capture_is": {"inverted": "HSE06, DD-r²SCAN, HISS and r²SCAN"}, "range_of_λ_among_the_hybrids_as_percent_of_its_mean": 6}, "atoms_in_HSE06": {"orbital_that_takes_the_carrier": "By Löwdin's projections at x = 0.43 and one k-point, which can make like atoms differ, it has 55% on Sn1 (mostly s), 15% on O4 (mostly p) and 14% on O3 (mostly p), and 0% on the half of the atoms that is furthest from the defect.", "bonds_and_near_distances_that_change_most_Å_from_0_to_-1": ["Si2–O4 2.927 → 1.875", "O4–Sn1 2.031 → 2.591", "Si2–Si1 2.883 → 2.508", "O4–Li1 2.390 → 2.046", "O6–Li1 2.091 → 2.426", "O5–Li1 2.061 → 1.961"], "columns": "atom | place at x = 0, in Å from the defect's middle | move to x = 1, in Å | moments at x = 0 and 1, in μB | Bader charges likewise", "nearest_atoms": ["Sn1 | -0.80 -0.90 0.57 | 0.00 -0.22 -0.14 | 0.49 0.00 | 1.99 1.48", "Li1 | 0.80 0.90 -0.57 | 0.04 -0.24 -0.12 | 0.00 0.00 | 0.91 0.90", "O3 | -1.49 -0.67 2.42 | 0.04 0.01 -0.14 | 0.17 0.00 | -1.47 -1.55", "O4 | 0.01 -1.25 -1.26 | 0.61 0.16 -0.47 | 0.16 0.00 | -1.51 -1.66", "O5 | 2.25 0.40 -1.96 | 0.09 0.11 0.01 | 0.00 0.00 | -1.69 -1.68", "O6 | 2.10 2.54 -0.60 | 0.10 0.13 -0.01 | 0.00 0.00 | -1.69 -1.69", "Si1 | 0.77 -2.62 -1.51 | 0.20 -0.04 -0.11 | 0.01 0.00 | 3.33 3.31", "Si2 | 2.16 -0.71 -3.17 | -0.15 -0.10 0.21 | 0.00 0.00 | 3.34 3.34", "O7 | 1.87 -2.21 -2.64 | 0.27 -0.29 -0.11 | 0.01 0.00 | -1.67 -1.65"]}, "curves_in_HSE06": {"columns": "x | Q in u½Å | the cell's energy in eV above its own minimum, of Sn_Si–Li_i(0) | of Sn_Si–Li_i(-1). Brackets mark a point that the curve leaves out, as one charge's electrons are changing their state there or before it, and a dash one that wasn't obtained.", "points": ["-0.76 | -4.59 | 2.592 | 5.558", "-0.57 | -3.43 | 1.408 | 4.094", "-0.39 | -2.33 | 0.620 | 2.936", "-0.21 | -1.26 | 0.171 | 2.053", "0.00 | 0.00 | 0.000 | 1.309", "0.14 | 0.86 | 0.068 | 0.956", "0.29 | 1.72 | 0.250 | 0.698", "0.43 | 2.58 | 0.515 | 0.504", "0.57 | 3.44 | 0.827 | 0.342", "0.71 | 4.30 | 1.158 | 0.195", "0.86 | 5.16 | 1.494 | 0.065", "1.00 | 6.02 | 1.861 | 0.000", "1.23 | 7.39 | 2.833 | 0.392", "1.27 | 7.65 | 3.150 | 0.617", "1.37 | 8.24 | 4.190 | 1.465", "1.45 | 8.72 | 5.556 | 2.692"]}, "host_crystal": {"primitive_cell_Å": ["4.9192 0.0000 0.0000", "-2.4596 4.2602 0.0000", "0.0000 0.0000 5.4160"], "supercell_matrix": [[-2, 1, 0], [-2, -3, 0], [2, 1, 2]], "nearest_image_Å": 13, "means_over_directions_in_r²SCAN": {"optical_permittivity": 2.4, "static_permittivity": 4.5, "mean_longitudinal_optical_phonon_meV": 124}, "masses_of_one_band_and_valley_in_HSE06": {"electron": {"density_of_states": 0.49, "harmonic_mean": 0.49}, "hole": {"density_of_states": 4.2, "harmonic_mean": 3.0}}}, "notes_on_the_results": {"notes_with_values_in_HSE06_unless_they_name_another_method": ["This Sn_Si–Li_i(0) lies 0.20 eV above the lowest that was found at that charge, and so is metastable. The level between the two charges' lowest states is at 5.02 eV from the valence band's edge.", "In HSE06 the bound on the hole's barrier holds only on this straight line. Two parabolas with the mean relaxation energy would cross at under half that height, so a bent path may be far lower.", "In HSE06, DD-r²SCAN, HISS and r²SCAN an atom moves by over 0.6 Å, so one straight vibration describes the change only roughly.", "A level that involves a strongly relaxed state can depend on the cell. "]}, "run_times": ["HSE06 relaxation and search for lower electronic states in our DFT code, 4 runs (145 atoms): 18 to 39 s each on one H100.", "HSE06 in our DFT code: both charges' relaxations, the points of both curves, and the searches for lower electronic states (145 atoms): 142 s on one H100.", "HSE06 relaxation of the perfect supercell, and band edges in the primitive cell, in our DFT code (144 atoms): 15 s on one H200.", "HSE06 electron–phonon couplings with the band edges in our DFT code (145 atoms): 129 s on one H100.", "DD-r²SCAN in our DFT code: both charges' relaxations, the points of both curves, and the searches for lower electronic states (145 atoms): 381 s on one H100.", "DD-r²SCAN relaxation of the perfect supercell, and band edges in the primitive cell, in our DFT code (144 atoms): 14 s on one H200.", "HISS in our DFT code: both charges' relaxations, the points of both curves, and the searches for lower electronic states (145 atoms): 221 s on one H100.", "HISS relaxation of the perfect supercell, and band edges in the primitive cell, in our DFT code (144 atoms): 24 s on one H200.", "r²SCAN in our DFT code: both charges' relaxations, the points of both curves, and the searches for lower electronic states (145 atoms): 579 s on 32 vCPUs (AMD EPYC 9755).", "r²SCAN relaxation of the perfect supercell, and band edges in the primitive cell, in our DFT code (144 atoms): 10 s on 32 vCPUs (AMD EPYC)."]}